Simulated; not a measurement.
{"subject": "A step of wet etching: the Si–O bond of Si(OH)₃–OSiH₃, attacked in water by water, helped by NH₄⁺, with 3 further water molecules", "context": "The cluster is a free molecule that stands for one site of SiO₂, with no lattice to hold it. The etchant is met in ammonium salts. Clusters and etchants are crossed systematically, so this needn't be a workable etch, and one step's rate isn't a film's etch rate.", "cluster_smiles": "O[Si:1](O)(O)[O:2][SiH3]", "etchant_smiles": "[OH2:3].[NH4+]", "numbered_atoms": "1 is the centre, 2 leaves it, and 3 or an atom like it attacks. Protons on N, O, S and halogens are free to move, so the names are of the starting forms.", "total_charge": 1, "method": {"search": "A learned potential (OrbMol-v2), with a correction for the solvent that we fitted to DFT, searched at random for the complexes, intermediates and saddles, with protons passing directly or by way of the other molecules. It kept only paths on which the named etchant breaks the named bond, though a water may bind the centre too, and which leave the cluster's other bonds whole. So an attack by another of the molecules, on another bond or on a capping group may be faster. Most of that search ran on a quicker network that we taught to copy the potential, which then refined the lowest. All structures are closed shells, so no path by way of radicals, or of the solid's own electrons and holes, was searched.", "structures_and_vibrations": "B3LYP-D4 in PySCF, in a C-PCM continuum of water with SMD's radii (but at least 2 Å for metals), then converged the lowest candidates, followed each saddle downhill to both its ends by relaxations in short steps, and gave the vibrations, by differences of its forces. Its basis is def2-SVP on H to F, and def2-TZVP on heavier atoms without the main groups' f functions, with diffuse functions on N, chalcogens and halogens. Every structure, vibration and energy here is from DFT or beyond. ", "energies": "Final energies are single points by PySCF, in the def2-TZVPD basis with density fitting, in SMD's continuum of water at 25 °C, with SMD18's radii for Br and I and at least 2 Å for each metal. Elements past Kr have def2's scalar-relativistic core potentials, and there is no other relativity, no spin–orbit coupling and no counterpoise correction. The second continuum is C-PCM, with 1.2 times the van der Waals radii (1.32 Å for H, and at least 2.4 Å for metals) and no surface tensions. The values in a vacuum are on the same structures. There most ions with two or more negative charges don't bind their last electrons, which only the basis holds in. CCSD(T) is a composite estimate of its basis limit in a vacuum, with ωB97M-V's solvation energy added: Hartree–Fock in quadruple zeta, MP2's correlation extrapolated from triple and quadruple zeta (both by PySCF), and Psi4's DLPNO-CCSD(T) less its local MP2 in triple zeta, with its normal cut-offs, but for a tight one on pairs and looser ones on triples. The bases are jun-cc-pV(n+d)Z for H, B to F and Al to Cl, cc-pwCVnZ for the d block, and aug-cc-pwCVnZ less its highest diffuse shell for the heavier p block, with core potentials from Cu on. The d block's outer cores and the heavier p block's d shells are correlated, and other cores are frozen. On 14 small reactions of ours, the local approximation was 0.014 eV (0.6% of their mean size) from canonical CCSD(T) on average, and at most 0.04 eV (3%), and bound every complex a little too weakly.", "charges_and_bond_orders": "Charges, Wiberg's bond orders (both in intrinsic atomic orbitals) and frontier levels are ωB97M-V's in SMD. Atoms are numbered by their lines in that point's own structure, and angles are in degrees.", "free_energies": "A free energy adds to each method's energy the zero-point and thermal terms of a rigid rotor and harmonic oscillator, with Grimme's free-rotor entropy for soft modes, at 1 mol/L. Each state is the lowest arrangement that was found for it, with no symmetry number or entropy of conformers, so values are for one bond. Changes of conformer and of hydrogen bonds, the moves of protons away from an intermediate's centre or within the reactants' and products' complexes, and a metal's uptake of water are all taken to be fast.", "barriers_and_rates": "The barrier is the largest rise in free energy along the path, from the separate reactants, their complex, or any intermediate that is reached before that rise's top. B3LYP-D4, with estimated thermal terms, judges which minima off the path are so reached. But where such a minimum seemed deep enough to raise the barrier, and its way in lay within about 30 kJ/mol of that top, ωB97M-V at 25 °C settles it for all methods. Every method's barrier is along the path that is lowest by ωB97M-V, which needn't be its own lowest. Rates are Eyring's, with no tunnelling or recrossing. The continuum is that of pure water at 25 °C at every temperature, which is a rough stand-in for a hot or concentrated bath, and its own entropy is counted in the energy. Bringing molecules together costs a gas's entropy here, so a barrier from the separate reactants probably grows too fast with temperature, by roughly 15 kJ/mol in 100 K, and these rates give no reliable activation energy."}, "known_errors": "These calculations missed their check against measurements, in every method. On 31 measured rates of molecules in water, ωB97M-V's barriers are 13 kJ/mol (17%) off on average, which is over a hundredfold in rate. It orders 49 of 53 clearly different pairs of molecules' rates rightly, but its differences are about as far off as the measured ones are large. Against 19 etch rates of Si, Ge and their compounds, each taken as one site's barrier, it's 27 kJ/mol (30%) off, and orders only 16 of 21 clear pairs rightly, so it doesn't predict selectivities. Its 22 activation energies are 30 kJ/mol (51%) too low on average. No molecule tested an oxidation, fluoride's attack on Si, or any bond of Si or Ge but Si–O, and nothing tested HfO₂, ZrO₂, a low-k film or any III–V compound but AlN. For Si–O bonds, ωB97M-V's barriers are 13 kJ/mol (19%) too high on average for four methylsiloxanes with H₃O⁺ and OH⁻, but 30 (30%) too low against six etch rates of silica. Water's own path also runs in such a bath, so a barrier above water's doesn't mean that this etchant slows the step. In our own tests, three new searches in place of the one, with an earlier and less thorough way of following them up, moved 102 barriers by 4 kJ/mol (6%) on average, 13 of them by over 10, and by at most 26. Converging and vibrating the structures again in a triple-zeta basis on every atom moved 21 smaller cases' barriers by 1.2 kJ/mol (1.4%) on average, and by at most 4. The forces leave out the grid's response. Adding it, on a finer grid, moved 34 structures' free energies by 0.3 kJ/mol on average (0.4% of a typical barrier), and by at most 3.", "separate_reactants": {"about": "The zero of every level is the cluster alone at 1 mol/L, and the etchant together with its waters at 1 mol/L, each in the continuum. The etchant's waters are arranged as in a further search, for forms with fewer hydrogen bonds, whose softer vibrations lower the free energy. ", "cluster": {"centre": "Si2", "centre's_charge": 1.97, "centre's_neighbours": [{"atoms": "Si2–O5", "group": "O(Si), which leaves", "length_ang": 1.618, "bond_order": 0.72, "charge": -1.03, "hydrogen_bonds_accepted": 0}, {"atoms": "Si2–O1", "group": "OH", "length_ang": 1.633, "bond_order": 0.75, "charge": -0.91, "hydrogen_bonds_accepted": 0, "angle_from_the_leaving_atom": 112}, {"atoms": "Si2–O3", "group": "OH", "length_ang": 1.638, "bond_order": 0.75, "charge": -0.92, "hydrogen_bonds_accepted": 0, "angle_from_the_leaving_atom": 105}, {"atoms": "Si2–O4", "group": "OH", "length_ang": 1.633, "bond_order": 0.75, "charge": -0.91, "hydrogen_bonds_accepted": 0, "angle_from_the_leaving_atom": 112}], "highest_filled_eV": -11.136, "lowest_empty_eV": 0.59}, "etchant_with_its_waters": {"molecules": "NH₄⁺ + 4 H₂O", "highest_filled_eV": -11.827, "imaginary_modes_counted_as_real_per_cm": ["42i", "26i", "24i"]}}, "mechanism": "associative: the centre takes a new group, and the bond breaks afterwards", "lowest_path_found": [{"point": "the reactants' complex", "molecules": "Si₂H₆O₄ + NH₄⁺ + 4 H₂O", "free_energy_at_25_C_kJ_per_mol": {"ωB97M-V": 27.1, "PBE0-D3(BJ)": 18.4, "r²SCAN-D4": 14.3, "LC-ωPBE-D3(BJ)": 31.1, "ωB97M-V in C-PCM": 24.6}, "energy_without_thermal_terms_by_ωB97M-V_kJ_per_mol": -66.3, "centre": "Si2", "centre's_charge": 1.94, "centre's_neighbours": [{"atoms": "Si2–O5", "group": "O(Si), which leaves", "length_ang": 1.62, "bond_order": 0.73, "charge": -1.02, "hydrogen_bonds_accepted": 0}, {"atoms": "Si2–O1", "group": "OH", "length_ang": 1.649, "bond_order": 0.72, "charge": -0.89, "hydrogen_bonds_accepted": 1, "angle_from_the_leaving_atom": 109}, {"atoms": "Si2–O3", "group": "OH", "length_ang": 1.629, "bond_order": 0.76, "charge": -0.92, "hydrogen_bonds_accepted": 1, "angle_from_the_leaving_atom": 113}, {"atoms": "Si2–O4", "group": "OH", "length_ang": 1.63, "bond_order": 0.77, "charge": -0.94, "hydrogen_bonds_accepted": 0, "angle_from_the_leaving_atom": 107}]}, {"point": "saddle 1", "what": "Between the two ends of its descents, Si2–O9 forms and H18 moves from O9 to O7.", "unstable_mode_per_cm": "542i", "that_mode_mostly_changes": ["O9–H18", "O7–H18"], "free_energy_at_25_C_kJ_per_mol": {"ωB97M-V": 89.2, "PBE0-D3(BJ)": 80.5, "r²SCAN-D4": 67.0, "LC-ωPBE-D3(BJ)": 87.8, "ωB97M-V in C-PCM": 97.8}, "energy_without_thermal_terms_by_ωB97M-V_kJ_per_mol": -9.5, "note": "By ωB97M-V, with the thermal terms, it lies under a neighbouring minimum, and so is no barrier from that side.", "centre": "Si2", "centre's_charge": 1.87, "centre's_neighbours": [{"atoms": "Si2–O5", "group": "O(Si), which leaves", "length_ang": 1.723, "bond_order": 0.59, "charge": -1.04, "hydrogen_bonds_accepted": 0}, {"atoms": "Si2–O1", "group": "OH", "length_ang": 1.685, "bond_order": 0.67, "charge": -0.88, "hydrogen_bonds_accepted": 1, "angle_from_the_leaving_atom": 94}, {"atoms": "Si2–O3", "group": "OH", "length_ang": 1.687, "bond_order": 0.67, "charge": -0.88, "hydrogen_bonds_accepted": 1, "angle_from_the_leaving_atom": 93}, {"atoms": "Si2–O4", "group": "OH", "length_ang": 1.673, "bond_order": 0.71, "charge": -0.91, "hydrogen_bonds_accepted": 0, "angle_from_the_leaving_atom": 93}, {"atoms": "Si2–O9", "group": "OH", "length_ang": 1.893, "bond_order": 0.42, "charge": -0.76, "hydrogen_bonds_accepted": 2, "angle_from_the_leaving_atom": 178}], "other_changing_bonds": [{"atoms": "O7–H18", "length_ang": 1.189, "bond_order": 0.44}, {"atoms": "O9–H18", "length_ang": 1.233, "bond_order": 0.4}]}, {"point": "intermediate 1", "what": "an adduct", "molecules": "Si₂H₇O₅⁻ + H₃O⁺ + NH₄⁺ + 2 H₂O", "free_energy_at_25_C_kJ_per_mol": {"ωB97M-V": 95.0, "PBE0-D3(BJ)": 85.6, "r²SCAN-D4": 72.5, "LC-ωPBE-D3(BJ)": 93.9, "ωB97M-V in C-PCM": 104.3}, "energy_without_thermal_terms_by_ωB97M-V_kJ_per_mol": -9.7, "centre": "Si2", "centre's_charge": 1.86, "centre's_neighbours": [{"atoms": "Si2–O5", "group": "O(Si), which leaves", "length_ang": 1.741, "bond_order": 0.57, "charge": -1.04, "hydrogen_bonds_accepted": 0}, {"atoms": "Si2–O1", "group": "OH", "length_ang": 1.694, "bond_order": 0.66, "charge": -0.88, "hydrogen_bonds_accepted": 1, "angle_from_the_leaving_atom": 92}, {"atoms": "Si2–O3", "group": "OH", "length_ang": 1.695, "bond_order": 0.66, "charge": -0.88, "hydrogen_bonds_accepted": 1, "angle_from_the_leaving_atom": 92}, {"atoms": "Si2–O4", "group": "OH", "length_ang": 1.681, "bond_order": 0.7, "charge": -0.91, "hydrogen_bonds_accepted": 0, "angle_from_the_leaving_atom": 91}, {"atoms": "Si2–O9", "group": "OH", "length_ang": 1.831, "bond_order": 0.48, "charge": -0.81, "hydrogen_bonds_accepted": 2, "angle_from_the_leaving_atom": 177}]}, {"point": "saddle 2", "what": "Between the two ends of its descents, H29 moves from O11 to O5.", "unstable_mode_per_cm": "574i", "that_mode_mostly_changes": ["O5–H29", "O11–H29"], "free_energy_at_25_C_kJ_per_mol": {"ωB97M-V": 94.3, "PBE0-D3(BJ)": 86.8, "r²SCAN-D4": 77.1, "LC-ωPBE-D3(BJ)": 92.9, "ωB97M-V in C-PCM": 98.5}, "energy_without_thermal_terms_by_ωB97M-V_kJ_per_mol": -0.6, "note": "By ωB97M-V, with the thermal terms, it lies under a neighbouring minimum, and so is no barrier from that side.", "centre": "Si2", "centre's_charge": 1.87, "centre's_neighbours": [{"atoms": "Si2–O5", "group": "O(Si), which leaves", "length_ang": 1.862, "bond_order": 0.42, "charge": -0.91, "hydrogen_bonds_accepted": 1}, {"atoms": "Si2–O1", "group": "OH", "length_ang": 1.687, "bond_order": 0.66, "charge": -0.89, "hydrogen_bonds_accepted": 1, "angle_from_the_leaving_atom": 87}, {"atoms": "Si2–O3", "group": "OH", "length_ang": 1.738, "bond_order": 0.62, "charge": -0.95, "hydrogen_bonds_accepted": 0, "angle_from_the_leaving_atom": 178}, {"atoms": "Si2–O4", "group": "OH", "length_ang": 1.689, "bond_order": 0.66, "charge": -0.88, "hydrogen_bonds_accepted": 1, "angle_from_the_leaving_atom": 86}, {"atoms": "Si2–O7", "group": "OH", "length_ang": 1.677, "bond_order": 0.69, "charge": -0.9, "hydrogen_bonds_accepted": 0, "angle_from_the_leaving_atom": 85}], "other_changing_bonds": [{"atoms": "O5–H29", "length_ang": 1.215, "bond_order": 0.4}, {"atoms": "O11–H29", "length_ang": 1.201, "bond_order": 0.43}]}, {"point": "intermediate 2", "what": "an adduct", "molecules": "Si₂H₈O₅ + NH₄⁺ + 3 H₂O", "free_energy_at_25_C_kJ_per_mol": {"ωB97M-V": 89.0, "PBE0-D3(BJ)": 86.0, "r²SCAN-D4": 78.4, "LC-ωPBE-D3(BJ)": 92.5, "ωB97M-V in C-PCM": 90.1}, "energy_without_thermal_terms_by_ωB97M-V_kJ_per_mol": -13.7, "centre": "Si2", "centre's_charge": 1.88, "centre's_neighbours": [{"atoms": "Si2–O5", "group": "OH(Si), which leaves", "length_ang": 2.018, "bond_order": 0.32, "charge": -0.85, "hydrogen_bonds_accepted": 0}, {"atoms": "Si2–O1", "group": "OH", "length_ang": 1.667, "bond_order": 0.7, "charge": -0.89, "hydrogen_bonds_accepted": 1, "angle_from_the_leaving_atom": 86}, {"atoms": "Si2–O3", "group": "OH", "length_ang": 1.661, "bond_order": 0.71, "charge": -0.89, "hydrogen_bonds_accepted": 0, "angle_from_the_leaving_atom": 81}, {"atoms": "Si2–O4", "group": "OH", "length_ang": 1.713, "bond_order": 0.63, "charge": -0.9, "hydrogen_bonds_accepted": 1, "angle_from_the_leaving_atom": 178}, {"atoms": "Si2–O10", "group": "OH", "length_ang": 1.673, "bond_order": 0.68, "charge": -0.88, "hydrogen_bonds_accepted": 1, "angle_from_the_leaving_atom": 84}]}, {"point": "saddle 3", "what": "Between the two ends of its descents, Si2–O5 breaks.", "unstable_mode_per_cm": "121i", "that_mode_mostly_changes": ["Si2–O5"], "free_energy_at_25_C_kJ_per_mol": {"ωB97M-V": 88.4, "PBE0-D3(BJ)": 86.6, "r²SCAN-D4": 79.1, "LC-ωPBE-D3(BJ)": 93.5, "ωB97M-V in C-PCM": 87.8}, "energy_without_thermal_terms_by_ωB97M-V_kJ_per_mol": -12.6, "note": "By ωB97M-V, with the thermal terms, it lies under a neighbouring minimum, and so is no barrier from that side.", "centre": "Si2", "centre's_charge": 1.9, "centre's_neighbours": [{"atoms": "Si2–O5", "group": "OH(Si), which leaves", "length_ang": 2.19, "bond_order": 0.24, "charge": -0.86, "hydrogen_bonds_accepted": 0}, {"atoms": "Si2–O1", "group": "OH", "length_ang": 1.656, "bond_order": 0.72, "charge": -0.89, "hydrogen_bonds_accepted": 1, "angle_from_the_leaving_atom": 83}, {"atoms": "Si2–O3", "group": "OH", "length_ang": 1.652, "bond_order": 0.73, "charge": -0.89, "hydrogen_bonds_accepted": 0, "angle_from_the_leaving_atom": 79}, {"atoms": "Si2–O4", "group": "OH", "length_ang": 1.693, "bond_order": 0.65, "charge": -0.9, "hydrogen_bonds_accepted": 1, "angle_from_the_leaving_atom": 178}, {"atoms": "Si2–O10", "group": "OH", "length_ang": 1.664, "bond_order": 0.69, "charge": -0.88, "hydrogen_bonds_accepted": 1, "angle_from_the_leaving_atom": 82}]}, {"point": "the products' complex", "molecules": "SiH₄O₄ + SiH₄O + NH₄⁺ + 3 H₂O", "free_energy_at_25_C_kJ_per_mol": {"ωB97M-V": 43.9, "PBE0-D3(BJ)": 34.8, "r²SCAN-D4": 29.9, "LC-ωPBE-D3(BJ)": 47.8, "ωB97M-V in C-PCM": 43.2}, "energy_without_thermal_terms_by_ωB97M-V_kJ_per_mol": -52.8, "centre": "Si2", "centre's_charge": 1.94, "centre's_neighbours": [{"atoms": "Si2–O5", "group": "OH(Si), which leaves", "length_ang": 3.629, "bond_order": 0, "charge": -0.9, "hydrogen_bonds_accepted": 1}, {"atoms": "Si2–O1", "group": "OH", "length_ang": 1.634, "bond_order": 0.75, "charge": -0.92, "hydrogen_bonds_accepted": 1}, {"atoms": "Si2–O3", "group": "OH", "length_ang": 1.635, "bond_order": 0.76, "charge": -0.91, "hydrogen_bonds_accepted": 0}, {"atoms": "Si2–O4", "group": "OH", "length_ang": 1.651, "bond_order": 0.71, "charge": -0.89, "hydrogen_bonds_accepted": 1}, {"atoms": "Si2–O10", "group": "OH", "length_ang": 1.625, "bond_order": 0.78, "charge": -0.93, "hydrogen_bonds_accepted": 0}]}], "barrier": {"at_25_C_kJ_per_mol": {"ωB97M-V": 95.0, "PBE0-D3(BJ)": 86.8, "r²SCAN-D4": 79.1, "LC-ωPBE-D3(BJ)": 93.9, "ωB97M-V in C-PCM": 104.3}, "range_over_the_methods_kJ_per_mol": 25.2, "that_range_as_percent_of_ωB97M-V's_barrier": 27, "by_ωB97M-V_it_runs": "from the separate reactants to intermediate 1", "its_parts_by_ωB97M-V_kJ_per_mol": {"energy_in_a_vacuum": 62.2, "the_continuum": -71.8, "zero_point_energy": 30.5, "thermal_enthalpy": -17.0, "minus_T_times_entropy": 91.1}, "the_same_rise_by_the_structures'_B3LYP-D4_kJ_per_mol": 96.7}, "rates": [{"celsius": 25, "barrier_by_ωB97M-V_kJ_per_mol": 95.0, "log10_of_the_rate_per_second_with_1_mol_per_L_of_etchant": {"ωB97M-V": -3.9, "PBE0-D3(BJ)": -2.4, "r²SCAN-D4": -1.1, "LC-ωPBE-D3(BJ)": -3.7, "ωB97M-V in C-PCM": -5.5}, "log10_of_the_dilute_rate_constant_from_the_separate_reactants_by_ωB97M-V_L_per_mol_s": -3.9}, {"celsius": 80, "barrier_by_ωB97M-V_kJ_per_mol": 110.8, "log10_of_the_rate_per_second_with_1_mol_per_L_of_etchant": {"ωB97M-V": -3.5, "PBE0-D3(BJ)": -2.3, "r²SCAN-D4": -1.1, "LC-ωPBE-D3(BJ)": -3.4, "ωB97M-V in C-PCM": -4.9}}], "another_path": {"mechanism": "associative: the centre takes a new group, and the bond breaks afterwards", "points": ["the reactants' complex", "saddle 1", "intermediate 1", {"point": "saddle 4", "what": "Between the two ends of its descents, Si2–O5 breaks and H29 moves from O11 to O5.", "unstable_mode_per_cm": "569i", "that_mode_mostly_changes": ["O5–H29", "O11–H29"], "free_energy_at_25_C_kJ_per_mol": {"ωB97M-V": 94.5, "PBE0-D3(BJ)": 87.0, "r²SCAN-D4": 77.2, "LC-ωPBE-D3(BJ)": 92.2, "ωB97M-V in C-PCM": 104.4}, "energy_without_thermal_terms_by_ωB97M-V_kJ_per_mol": -0.6, "note": "By ωB97M-V, with the thermal terms, it lies under a neighbouring minimum, and so is no barrier from that side.", "centre": "Si2", "centre's_charge": 1.87, "centre's_neighbours": [{"atoms": "Si2–O5", "group": "O(Si), which leaves", "length_ang": 1.897, "bond_order": 0.41, "charge": -0.92, "hydrogen_bonds_accepted": 1}, {"atoms": "Si2–O1", "group": "OH", "length_ang": 1.725, "bond_order": 0.62, "charge": -0.95, "hydrogen_bonds_accepted": 0, "angle_from_the_leaving_atom": 176}, {"atoms": "Si2–O3", "group": "OH", "length_ang": 1.676, "bond_order": 0.69, "charge": -0.9, "hydrogen_bonds_accepted": 0, "angle_from_the_leaving_atom": 84}, {"atoms": "Si2–O4", "group": "OH", "length_ang": 1.673, "bond_order": 0.71, "charge": -0.92, "hydrogen_bonds_accepted": 0, "angle_from_the_leaving_atom": 89}, {"atoms": "Si2–O7", "group": "OH", "length_ang": 1.699, "bond_order": 0.63, "charge": -0.86, "hydrogen_bonds_accepted": 2, "angle_from_the_leaving_atom": 85}], "other_changing_bonds": [{"atoms": "O5–H29", "length_ang": 1.223, "bond_order": 0.4}, {"atoms": "O11–H29", "length_ang": 1.197, "bond_order": 0.43}]}, "the products' complex"], "barrier_at_25_C_kJ_per_mol": {"ωB97M-V": 95.0, "PBE0-D3(BJ)": 87.0, "r²SCAN-D4": 77.2, "LC-ωPBE-D3(BJ)": 93.9, "ωB97M-V in C-PCM": 104.4}}, "net_reaction": {"about": "That bond's reaction with the neutral reagent, between separate molecules in the continuum with no explicit water, each at 1 mol/L but for water, which is pure. Against eight measured equilibria, ωB97M-V's net reactions are 28 kJ/mol (109%) too favourable for the four in which HF replaces a borate's OH, and 6 (47%) off on average for the rest.", "smiles": "O + O[Si](O)(O)O[SiH3] >> O[SiH3] + O[Si](O)(O)O", "free_energy_at_25_C_kJ_per_mol": {"ωB97M-V": 4.7, "PBE0-D3(BJ)": 5.0, "r²SCAN-D4": 3.9, "LC-ωPBE-D3(BJ)": 6.6, "CCSD(T)": 7.1, "ωB97M-V in C-PCM": 5.4}, "energy_without_thermal_terms_by_ωB97M-V_kJ_per_mol": 17.2}, "starts_in_the_search": 11300, "series": ["Si–OSiH₃, with OH or F on the centre, in which what changes is the number of F groups on the centre", "Si–OSiH₃, with OH or OSiH₃ on the centre, in which what changes is the number of OSiH₃ groups on the centre", "Si(OH)₂–OSiH₃, with OH or O⁻ on the centre, in which what changes is the number of O⁻ groups on the centre", "Si(OH)₃ bound to another Si through O, in which what changes is the group that leaves", "Si–OSiH₃, with OH or CH₃ on the centre, in which what changes is the number of CH₃ groups on the centre", "Si–OSiH₃, with OH or H on the centre, in which what changes is the number of H groups on the centre", "Si–OSiH₃, with OH or NH₂ on the centre, in which what changes is the number of NH₂ groups on the centre", "Si(OH)₃ bound to SiH₃ through a bridge, in which what changes is the bridge", "Si(OH)₃–OSiH₃ with each etchant"], "structures_ang": {"the separate cluster": ["O -1.291 1.929 0.038", "Si -0.788 0.436 0.470", "O 0.247 0.451 1.739", "O -2.203 -0.311 0.795", "O 0.019 -0.307 -0.720", "Si 1.414 -0.958 -1.309", "H -0.630 2.605 -0.171", "H -0.037 0.858 2.571", "H -2.192 -1.245 1.052", "H 2.207 0.100 -1.977", "H 2.203 -1.549 -0.201", "H 1.050 -2.008 -2.287"], "the reactants' complex": ["O 0.003 2.289 0.390", "Si 0.337 0.911 1.232", "O 1.452 0.169 0.304", "O -0.981 -0.017 1.469", "O 0.903 1.310 2.696", "Si 1.113 0.970 4.293", "O 1.476 -2.468 0.148", "N 0.941 0.053 -2.537", "O -1.348 1.686 -2.008", "O -2.245 -0.640 -0.863", "O -0.388 -2.385 -1.851", "H -0.416 3.025 0.863", "H 1.495 -0.833 0.331", "H -1.496 -0.296 0.669", "H 1.385 2.243 4.999", "H 2.264 0.049 4.456", "H -0.110 0.339 4.842", "H 1.132 -2.922 0.933", "H 0.776 -2.573 -0.543", "H -2.096 0.200 -1.362", "H 1.622 0.177 -3.292", "H 0.153 0.721 -2.635", "H 0.558 -0.914 -2.535", "H -1.854 2.386 -2.447", "H -0.945 2.094 -1.210", "H -0.730 -3.136 -2.357", "H -3.204 -0.778 -0.843", "H -1.175 -1.879 -1.530", "H 1.377 0.218 -1.611"], "saddle 1": ["O -0.580 -0.440 0.877", "Si 0.910 0.275 0.553", "O 0.970 1.914 0.160", "O 2.270 -0.677 0.345", "O 1.264 0.553 2.217", "Si 2.403 0.069 3.280", "O -1.607 0.913 -2.120", "N -0.479 -2.675 -1.478", "O 0.447 -0.034 -1.256", "O -3.006 -0.495 -0.377", "O -1.092 3.266 -1.051", "H -0.748 -0.495 1.829", "H 1.254 2.450 0.917", "H 2.385 -1.108 -0.513", "H 2.428 -1.409 3.442", "H 2.084 0.672 4.601", "H 3.765 0.516 2.886", "H -0.588 0.455 -1.713", "H -2.292 0.427 -1.575", "H -0.419 -3.100 -0.545", "H -0.076 -1.707 -1.449", "H -2.153 -0.575 0.119", "H 0.037 -3.256 -2.149", "H -1.465 -2.626 -1.760", "H 1.147 0.201 -1.886", "H -1.706 3.576 -0.368", "H -3.231 -1.395 -0.656", "H -0.341 2.850 -0.559", "H -1.580 1.856 -1.773"], "intermediate 1": ["O -0.548 -0.523 0.877", "Si 0.921 0.243 0.525", "O 0.935 1.896 0.150", "O 2.337 -0.652 0.393", "O 1.231 0.560 2.208", "Si 2.366 0.118 3.289", "O -1.643 0.863 -2.116", "N -0.461 -2.655 -1.496", "O 0.505 -0.094 -1.227", "O -2.974 -0.398 -0.316", "O -1.089 3.177 -1.147", "H -0.697 -0.564 1.833", "H 1.185 2.428 0.921", "H 2.494 -1.079 -0.460", "H 2.436 -1.358 3.469", "H 2.012 0.720 4.602", "H 3.724 0.601 2.919", "H -0.724 0.455 -1.800", "H -2.312 0.392 -1.504", "H -0.167 -3.207 -0.682", "H -0.036 -1.689 -1.445", "H -2.120 -0.543 0.169", "H -0.162 -3.134 -2.353", "H -1.484 -2.576 -1.493", "H 1.201 0.158 -1.852", "H -1.716 3.522 -0.492", "H -3.297 -1.280 -0.560", "H -0.341 2.788 -0.622", "H -1.575 1.831 -1.791"], "saddle 2": ["O 1.151 -0.151 -2.277", "Si 1.735 0.018 -0.703", "O 3.132 -0.941 -1.090", "O 1.146 -1.032 0.482", "O 0.221 1.042 -0.347", "Si 0.182 2.688 -0.073", "O 2.587 1.382 -0.226", "N -0.347 -0.332 2.682", "O -1.234 -1.450 -2.682", "O -2.819 -1.267 1.587", "O -1.950 0.024 -0.624", "H 1.776 -0.638 -2.836", "H 3.787 -1.038 -0.384", "H 1.669 -1.841 0.580", "H 0.818 3.450 -1.170", "H -1.263 3.028 -0.032", "H 0.782 3.046 1.231", "H -2.261 -0.496 0.164", "H 3.542 1.343 -0.376", "H -1.310 -0.637 2.437", "H -0.338 0.678 2.862", "H 0.285 -0.563 1.872", "H -0.033 -0.823 3.525", "H -1.625 -1.185 -3.529", "H -0.356 -0.998 -2.644", "H -2.883 -2.234 1.527", "H -3.693 -0.970 1.888", "H -1.838 -0.607 -1.397", "H -0.864 0.505 -0.451"], "intermediate 2": ["O 0.673 0.701 -1.360", "Si -0.531 1.168 -0.305", "O -0.707 2.781 0.049", "O -1.817 0.994 -1.423", "O 0.930 1.351 1.075", "Si 1.087 2.625 2.167", "O 2.450 -0.699 1.363", "N 0.213 -2.126 -1.849", "O 0.320 -2.326 1.018", "O -1.137 0.008 0.737", "O -2.503 -1.508 -2.314", "H 1.585 0.832 -1.063", "H 2.855 -0.747 2.243", "H -1.756 1.532 -2.226", "H 1.538 3.852 1.482", "H -0.180 2.844 2.894", "H 2.134 2.175 3.116", "H 1.544 0.541 1.220", "H 1.785 -1.433 1.332", "H 0.317 -2.470 -0.876", "H 0.586 -1.159 -1.883", "H 0.713 -2.733 -2.506", "H -0.805 -2.077 -2.085", "H -0.019 -2.968 1.660", "H -0.282 -1.545 1.060", "H -2.004 -0.328 0.462", "H -1.498 3.206 -0.314", "H -3.142 -1.900 -1.699", "H -2.347 -0.591 -1.977"], "saddle 3": ["O 0.598 0.726 -1.312", "Si -0.630 1.161 -0.290", "O -0.770 2.759 0.103", "O -1.927 0.952 -1.359", "O 1.003 1.396 1.149", "Si 1.114 2.654 2.247", "O 2.505 -0.700 1.523", "N 0.207 -2.114 -1.860", "O 0.382 -2.311 0.994", "O -1.122 0.016 0.813", "O -2.540 -1.586 -2.258", "H 1.499 0.884 -0.994", "H 3.181 -0.789 0.834", "H -1.928 1.504 -2.154", "H 1.489 3.911 1.566", "H -0.158 2.819 2.983", "H 2.187 2.275 3.201", "H 1.600 0.591 1.296", "H 1.851 -1.421 1.349", "H 0.336 -2.448 -0.885", "H 0.561 -1.143 -1.906", "H 0.706 -2.716 -2.521", "H -0.817 -2.089 -2.076", "H 0.050 -2.974 1.619", "H -0.225 -1.538 1.063", "H -2.010 -0.331 0.632", "H -1.576 3.197 -0.209", "H -3.145 -2.015 -1.634", "H -2.422 -0.668 -1.914"], "the products' complex": ["O 0.448 1.357 -0.987", "Si -1.083 1.698 -0.531", "O -1.395 3.296 -0.387", "O -1.978 1.016 -1.739", "O 2.051 0.852 1.090", "Si 1.839 1.641 2.537", "O 1.552 -1.743 0.881", "N 1.030 -1.324 -1.904", "O -1.768 -1.792 -1.623", "O -1.436 1.111 0.943", "O -1.156 -1.596 1.040", "H 1.108 1.253 -0.249", "H 0.582 -1.811 1.069", "H -2.903 1.295 -1.830", "H 1.292 2.980 2.220", "H 0.900 0.889 3.404", "H 3.136 1.792 3.241", "H 1.948 -0.143 1.074", "H 1.990 -2.414 1.426", "H 1.427 -1.658 -1.005", "H 0.946 -0.292 -1.845", "H 1.621 -1.601 -2.693", "H 0.071 -1.709 -2.004", "H -2.006 -0.854 -1.794", "H -2.451 -2.329 -2.052", "H -1.353 0.132 1.073", "H -1.228 3.876 -1.145", "H -1.472 -1.827 0.132", "H -1.714 -2.093 1.657"], "saddle 4": ["O 1.036 3.463 -0.165", "Si 0.920 1.826 0.367", "O 2.550 1.461 0.230", "O 0.275 2.238 1.855", "O 0.744 -0.001 0.843", "Si 1.988 -1.093 1.049", "O -0.133 1.453 -0.913", "N -0.217 -1.072 -2.112", "O -1.371 -3.017 -0.302", "O -2.778 0.914 -0.198", "O -1.483 -0.845 1.272", "H 1.435 4.070 0.473", "H 3.101 2.192 -0.083", "H 0.152 1.496 2.464", "H 2.697 -1.369 -0.220", "H 2.937 -0.670 2.102", "H 1.320 -2.345 1.491", "H -1.536 -1.698 0.762", "H -0.240 2.195 -1.528", "H -0.780 -1.022 -2.968", "H -0.628 -1.784 -1.474", "H -0.194 -0.130 -1.651", "H 0.737 -1.353 -2.362", "H -2.186 -3.469 -0.574", "H -0.782 -3.718 0.022", "H -3.182 1.666 0.263", "H -1.902 1.237 -0.508", "H -2.099 -0.208 0.799", "H -0.383 -0.419 1.066"]}, "run_times": ["search by a learned potential (OrbMol-v2) plus a model of solvation (29 atoms): 826 s on 32 vCPUs (AMD EPYC).", "convergence of saddles, with the descents to their ends, by B3LYP-D4 in C-PCM water, in PySCF, 4 runs (29 atoms): 593 to 838 s each on 8 vCPUs (AMD EPYC, Intel Xeon).", "relaxation of the lowest candidates by B3LYP-D4 in C-PCM water, in PySCF, 4 runs (29 atoms): 287 to 496 s each on 8 vCPUs (AMD EPYC, Intel Xeon).", "vibrations by B3LYP-D4 in C-PCM water, in PySCF, 8 runs (29 atoms): 691 to 1,431 s each on 16 vCPUs (AMD EPYC).", "search by a learned potential (OrbMol-v2) plus a model of solvation, 2 runs (12 to 17 atoms): 74 to 461 s each on 16 vCPUs (AMD EPYC, Intel Xeon).", "relaxation of the lowest candidates by B3LYP-D4 in C-PCM water, in PySCF, 5 runs (3 to 17 atoms): 17 to 195 s each on 4 vCPUs (AMD EPYC).", "vibrations by B3LYP-D4 in C-PCM water, in PySCF, 5 runs (3 to 17 atoms): 7 to 412 s each on 4 vCPUs (AMD EPYC).", "search by a learned potential (OrbMol-v2) plus a model of solvation, 3 runs (3 to 9 atoms): 10 to 208 s each on 4 vCPUs (AMD EPYC).", "def2-TZVPD single points in PySCF, in four functionals in SMD water, and in ωB97M-V also in C-PCM and a vacuum, 13 runs (3 to 29 atoms): 18 to 1,206 s each on 4 vCPUs (AMD EPYC, Intel Xeon)."]}